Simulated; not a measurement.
{"formula": "MgIrAsO6", "space_group": "P-31c", "property": "band gap", "method": {"name": "HSE06, without phonons or spin–orbit coupling", "program": "The DFT code for HSE06 without symmetry, with its own PAW data, and the DFT code for the rest", "known_error": "In our one test on a magnet of a 4d or 5d metal HSE06's gap was about 2 eV wider than the measured one, and in 44 magnetic insulators of 3d metals it missed by 0.7 eV on average."}, "notes": ["HSE06's band edges were sought on its k-mesh, at points where the ground state's bands lie at or near their edges, and where its own levels pointed to a narrower gap. So a place that symmetry doesn't fix is usually taken from those bands, and is only rough.", "HSE06 with spin–orbit coupling isn't set up here for magnets.", "Spin–orbit coupling, which is left out, may change this gap.", "An atomic sphere holds only a third to three quarters of a 4d or 5d ion's spin.", "Coordinates of k are in the reciprocal axes of the conventional cell.", "The remaining notes are on the crystal's structure and ground state.", "Without a U, r²SCAN can turn an insulating oxide or halide with moments into a metal.", "The magnetic orders were compared without spin–orbit coupling, which is strong on Ir, and can change which is lowest.", "r²SCAN can give a metal moments that are too large, or that the real one lacks, and can choose the wrong order."], "caution": "Some of these results are doubtful; see the notes after them.", "values": {"band_gap_eV": 0.83, "gap_type": "indirect", "valence_top_at": "near k = (0.67, −0.33, 0.44)", "conduction_bottom_at": "near k = (0.2, 0, 0)", "least_direct_gap_eV": 1.0, "least_direct_gap_at": "near k = (0.2, 0, 0)", "band_gap_with_spin_orbit_eV": null, "sizes_of_the_largest_moments_within_atomic_spheres_μB": {"Ir": 0.86, "O": 0.17}}, "structure": {"cell": {"a": 4.971, "c": 8.856}, "sites": [["Mg", "2b", 0, 0, 0], ["Ir", "2c", "1/3", "2/3", 0.25], ["As", "2d", "2/3", "1/3", 0.25], ["O", "12i", 0.0172, 0.3614, 0.6364]], "relaxed_in": "r²SCAN", "starting_structure": "a calculated one from the Alexandria database"}, "ground_state": {"method": "r²SCAN", "program": "The DFT code, and the DFT code for spin–orbit coupling, in r²SCAN's locally collinear form", "energy_above_hull_meV_per_atom": 69, "band_gap_eV": 0.0, "band_gap_with_spin_orbit_eV": 0.0, "magnetic_order": "antiferromagnetic"}, "notes_on_the_results": {"notes": ["HSE06 was run without symmetry, from five starts, in each of which it was first converged with the atoms moved at random by about 0.03 Å in each coordinate.", "Three of them reached the state that is given.", "That state lies 12 meV per atom below the one that HSE06 reaches from the usual start, with symmetry, on the same structure.", "Further starts, or a larger cell, might reach a lower state.", "The structure wasn't relaxed in HSE06's state, and any distortion would change the gap.", "If that state has less symmetry than the structure, an edge may lie at only some of the k-points that the structure makes equivalent.", "By its k-mesh, a band edge or the least direct gap may lie up to 0.1 eV beyond the one that was found, between the k-points that were calculated.", "HSE06 can hold up moments and open a false gap in a compound of a 4d or 5d metal that is really a metal, as many ruthenates and molybdates are.", "The structure was relaxed as a metal's, since r²SCAN leaves it no gap.", "The remaining notes are on the crystal's structure and ground state.", "By the formula's charges, its Ir has four 5d electrons, and in an octahedron spin–orbit coupling usually leaves such an ion with no moment (J = 0). So the real crystal may well have no moments on Ir, and no order of them. In our tests K₂OsBr₆ and Ba₂YIrO₆ kept their moments even with the coupling, though both are really non-magnetic (Warzanowski et al., doi:10.1103/PhysRevB.108.125120, 2023; and Hammerath et al., arXiv:1707.06027, 2017).", "With spin–orbit coupling, Ir's spin density can point many ways within each atom, and r²SCAN has no unique form for that. The run with it takes the locally collinear form, which follows the spin's direction at each point. The gap and Ir's spin can depend strongly on that choice, and on the code. The projected form, which is the DFT code's default and takes only the spin along one axis, tends to give narrower gaps, and the multicollinear form wider ones. None is known to be the most accurate."]}, "run_times": {"this_property": ["HSE06 single point with band energies, 4 runs (18 atoms, 75 k-points, spin-polarised): from 1.7 min (bands at 11 k-points) to 2.6 min (bands at 14 k-points) on 16 vCPUs (AMD EPYC), summing to 8.3 min.", "PBEsol+U single point, 3 runs (18 atoms, 18 k-points, spin-polarised): 11 to 24 s each on 4 vCPUs (AMD EPYC), summing to 47 s.", "PBEsol+U search for the lowest filling of the orbitals (18 atoms, 18 k-points, spin-polarised, light settings): 1.9 min on 4 vCPUs (AMD EPYC).", "PBEsol+U single point, 3 runs (18 atoms, 18 k-points, spin-polarised): 16 to 21 s each on 4 vCPUs (AMD EPYC), summing to 56 s.", "HSE06 single point with band energies (18 atoms, 75 k-points, bands at 14 k-points, spin-polarised): 8.3 min on 16 vCPUs (AMD EPYC).", "HSE06 single point with band energies (18 atoms, 75 k-points, spin-polarised, from the usual start, bands at 49 k-points): 9.8 min on 16 vCPUs (Intel Xeon).", "HSE06 search for a lower state (18 atoms, 75 k-points, spin-polarised, without symmetry, with all 5 starts and their SCFs on moved atoms, bands at 82 k-points): 48 min on 16 vCPUs (Intel Xeon).", "Together these used 20 vCPU-hours."]}}